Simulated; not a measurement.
{"formula": "La3Rh2Ge3", "space_group": "Cmcm", "property": "relaxed structure and formation energy", "method": {"name": "r²SCAN", "program": "dft", "known_error": "On alloys and other crystals with few anions or none in our tests, it missed measured formation enthalpies by 0.05 eV per atom and volumes by 1.5% on average. Its competing phases and elements may have used any of our builds. Put on one zero, their energies agreed within 0.13 meV per atom in nine of ten, but about one magnetic run in fifty ended in another state."}, "notes": ["A learned potential took the relaxation's first steps, and DFT finished it. No distortion of lower symmetry was looked for, except any that an order of spins or orbitals brings, so the crystal may be unstable against one.", "The hull is built from a list of measured and predicted phases of these elements, in the same method. Most of those were relaxed by a learned potential and then loosely by DFT, which in a few left the potential's cell as it was.", "In our tests the cohesive energies of 22 transition metals missed by 0.4 eV per atom on average, and a compound carries its elements' errors in proportion.", "The states at the Fermi level are averaged over about 0.1 eV.", "A label such as La1 counts that element's sites, in the structure's order.", "The formation energy is relative to double hcp La, fcc Rh and diamond Ge.", "Our list of phases has no other structure of this formula, so none was compared."], "values": {"formation_energy_eV_per_atom": -0.925, "energy_above_hull_meV_per_atom": 61, "cohesive_energy_eV_per_atom": 5.21, "band_gap_eV": 0.0, "states_at_fermi_level_per_eV_per_atom": 0.61, "unenhanced_sommerfeld_coefficient_mJ_per_K2_per_mol_of_atoms": 1.43, "density_g_per_cm3": 7.58, "volume_Å3_per_atom": 23.0, "magnetic_order": "none", "dimensions_of_bonding": 3, "is_polar": false, "nearest_neighbours_Å": {"Rh–Ge": 2.5, "La–Ge": 3.12}, "neighbours": {"La1": "5 Ge (2 at 3.12, 2 at 3.19 and 1 at 3.44 Å), 4 Rh at 3.14 Å and 6 La (2 at 3.81 and 4 at 4.00 Å)", "La2": "7 Ge at 3.16 to 3.49 Å, 4 Rh (2 at 3.23, 1 at 3.29 and 1 at 3.55 Å) and 4 La (1 at 3.56, 1 at 3.81 and 2 at 4.00 Å)", "Rh": "4 Ge (2 at 2.50, 1 at 2.62 and 1 at 2.67 Å) and 6 La at 3.14 to 3.55 Å", "Ge1": "2 Rh at 2.67 Å (109° apart) and 7 La (2 at 3.12, 4 at 3.18 and 1 at 3.44 Å)", "Ge2": "3 Rh (2 at 2.50 and 1 at 2.62 Å), 6 La at 3.16 to 3.49 Å and 2 Ge at 3.32 Å"}, "shortest_distances_of_other_pairs_Å": {"Rh–Rh": 3.9}, "lowest_mixture_of_other_formulas": [{"formula": "La3Rh4Ge4", "space_group": "Immm", "share_of_atoms": 0.458, "formation_energy_eV_per_atom": -0.993, "structure_is_from": "the Materials Project"}, {"formula": "La4Ge3", "space_group": "I-43d", "share_of_atoms": 0.292, "formation_energy_eV_per_atom": -0.974, "structure_is_by_analogy": true}, {"formula": "LaRhGe", "space_group": "P2_1/c", "share_of_atoms": 0.25, "formation_energy_eV_per_atom": -0.985, "structure_is_from": "Alexandria"}], "energy_above_that_mixture_meV_per_atom": 61}, "structure": {"cell": {"a": 4.303, "b": 11.411, "c": 14.991}, "sites": [["La", "4c", 0, 0.1534, 0.25], ["La", "8f", 0, 0.4273, 0.105], ["Rh", "8f", 0, 0.2843, 0.6054], ["Ge", "4c", 0, 0.8519, 0.25], ["Ge", "8f", 0, 0.1507, 0.037]], "relaxed_in": "r²SCAN", "before_relaxation": {"source": "a calculated one from the Alexandria database", "space_group": "Cmcm", "cell": {"a": 4.344, "b": 11.287, "c": 15.032}, "sites": [["La", "4c", 0, 0.1505, 0.25], ["La", "8f", 0, 0.4258, 0.1066], ["Rh", "8f", 0, 0.2878, 0.6059], ["Ge", "4c", 0, 0.8506, 0.25], ["Ge", "8f", 0, 0.1455, 0.0359]]}}, "notes_on_the_results": {"notes": ["The relaxed crystal is itself among the listed phases, one from Alexandria.", "No lower state came from starting with parallel or opposed spins."]}, "run_times": {"relaxation_and_ground_state": ["The learned potential PET-MAD, first guess at the structure, which DFT may not use (16 atoms): 14 s on 4 vCPUs (Intel Xeon).", "r²SCAN single point, 2 runs (16 atoms): 24 s (96 k-points, light settings) and 44 s (24 k-points, spin-polarised) on 4 vCPUs (Intel Xeon).", "r²SCAN single point, 9 runs: from 14 s to 51 s (both of those: 16 atoms, 96 k-points, spin-polarised, light settings) on 16 vCPUs, summing to 4.1 min.", "r²SCAN relaxation, 2 runs (16 atoms): 25 s (120 k-points, 6 steps) and 28 s (288 k-points, 5 steps) on 16 vCPUs (AMD EPYC).", "r²SCAN single point with band energies (16 atoms, 180 k-points, bands at 130 k-points): 36 s on 16 vCPUs (AMD EPYC).", "Together these used 95 vCPU-minutes."]}}